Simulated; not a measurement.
{"material": "LaGa₀.₇₅Lu₀.₂₅O₃/SrZr₀.₅Ti₀.₅O₃ on SrTiO₃(001)", "family": "junctions of perovskite oxides", "design": {"substrate": "SrTiO3", "face": "001", "first": "LaGa0.75Lu0.25O3", "second": "SrZr0.5Ti0.5O3"}, "junction": "LaGa₀.₇₅Lu₀.₂₅O₃/SrZr₀.₅Ti₀.₅O₃ on SrTiO₃(001)", "structure": "perovskite", "substrate": "SrTiO₃", "face": "(001)", "method": {"program": "dft", "version": "0.2.0 for most permittivities and relaxations of superlattices", "settings": "PAW at 520 eV. Each layer is relaxed in r²SCAN as a strained bulk crystal. Its band edges are those of a dielectric-dependent hybrid, which is PBE0 with its share of exact exchange set once to the inverse of the layer's electronic permittivity in r²SCAN. r²SCAN adds the shifts from a finer k-mesh and from spin–orbit coupling. The potentials at the atoms of an r²SCAN superlattice line up the two layers, whose middles are held while the interfaces relax, and the barriers are the mean of its two interfaces'."}, "check_against_measurements": {"summary": "The barrier for holes was compared with five measured junctions (Schafranek et al., 2011; Treske et al., 2015; Baniecki et al., 2017; Kim et al., 2019; Hoffmann et al., 2026), which are too few for a verdict. Two of the five are photoemission values that their authors think 0.3 and 0.4 eV too small, and two more junctions were left out since laboratories disagree. Its mean error was 0.58 eV in a value, more than the measured values' mean size of 0.34 eV, and 0.43 eV in a change between two junctions, which beats predicting no change (0.73 eV) only through one of the five. Two barriers calculated as 1.1 eV were measured as 0.16 and 0.30 eV, and one calculated as −0.54 eV as 0.15 eV. HSE06, which hadn't been chosen beforehand, did better on the same five, with 0.37 eV in a value and 0.16 eV in a change. The barrier for electrons did worse than predicting no change, with a mean error of 1.2 eV on six junctions, whose values were derived from valence offsets and gaps, or from tunnelling fits that their authors call underestimates (Kim et al., 2017 and 2019; Cho et al., 2021). Alloys and the gaps are unchecked.", "properties": {"barrier for holes": {"bar": "missed, with too few cases, an error in a change of 0.43 eV, against a bar of 0.35 and 0.73 for predicting no change, and an error in a value of 0.58 eV, against a bar of 0.17", "least_change_taken_as_resolved": "0.75 eV"}}, "failed": {"barrier for electrons": "an error in a change of 0.83 eV, against a bar of 0.13 and 0.27 for predicting no change"}}, "warnings": "An alloy is one small ordered cell, the interfaces are undoped, and the atoms don't vibrate. Whether a layer could be grown, or would relax its strain, separate or take another structure, is untested. Each bulk layer keeps a centre of inversion, so a ferroelectric is calculated unpolarised. The superlattice's free planes can polarise. In five junctions with a titanate, barring their moves in the plane changed the r²SCAN line-up by up to 0.05 eV. Relaxed in the DFT code's r²SCAN, eleven alloys' lattice constants lay from 0.1% below to 0.8% above the interpolated ones, so an alloy's strains can be out by that much. Two B cations in equal amounts are in rock-salt order, whose gap may be far from a random alloy's. The layers share an AO plane at one interface and a BO₂ plane at the other, and the barriers are the mean of the two. Those planes leave no charge even where the cations' valences differ, so any electron gas is left out.", "definitions": "The barrier for electrons is the second layer's conduction edge less the first's, and that for holes is the first's valence edge less the second's. Of the four methods, the last is the result, and the only one that the check against measurements speaks of. The substrate only sets the lattice in the plane. Strain is positive under tension, against a lattice that in an alloy is interpolated linearly between calculated ones.", "barriers_from_the_first_layer_into_the_second_eV": {"r²SCAN": {"electrons": -1.979, "holes": 0.689}, "HSE06": {"electrons": -1.9, "holes": 0.421}, "dielectric-dependent hybrid": {"electrons": -1.916, "holes": 0.374}, "that hybrid with spin–orbit coupling": {"electrons": -1.933, "holes": 0.543}}, "calculated_alignment": "staggered (type II)", "layers": [{"material": "LaGa₀.₇₅Lu₀.₂₅O₃", "is_an_ordered_model_of_an_alloy": true, "strains_along_the_cell_vectors_in_the_plane_percent": [-1.53, -1.53], "principal_strains_in_the_plane_percent": [-1.53, -1.53], "strain_along_the_growth_percent": 2.01, "mean_bonds_A": {"Ga–O": 1.991, "Lu–O": 2.144}, "warning": "The spin–orbit shift of a valence edge with Lu 4f in it is r²SCAN's, and is too large. In LaLuO₃ the DFT code gives 0.21 eV in r²SCAN, and 0.04 eV in the hybrid itself.", "mean_B_O_B_angles_degrees": {"in the plane": 153.2, "across the plane": 155.7}, "electronic_permittivity_r2scan": 4.58, "share_of_exact_exchange": 0.218, "orbitals_of_the_edges_r2scan": {"valence": {"O 2p": 0.709, "Ga 3d": 0.011, "Lu 5p": 0.006, "Lu 4f": 0.246, "La 5p": 0.005, "La 5d": 0.013, "La 4f": 0.009}, "conduction": {"O 2s": 0.21, "O 2p": 0.097, "Ga 4s": 0.304, "Lu 6s": 0.024, "Lu 5d": 0.018, "La 5s": 0.017, "La 6s": 0.114, "La 5d": 0.071, "La 4f": 0.144}}, "gap_eV": {"r²SCAN": 4.564, "HSE06": 5.858, "dielectric-dependent hybrid": 6.26, "that hybrid with spin–orbit coupling": 6.095}, "structure_before_relaxing_A": {"symbols": ["O", "O", "O", "O", "O", "O", "O", "O", "O", "O", "O", "O", "Ga", "Ga", "Ga", "Lu", "La", "La", "La", "La"], "cell": [[5.524, 0.0, 0.0], [0.0, 5.524, 0.0], [0.0, 0.0, 8.007883]], "positions": [[1.2429, 1.5191, -0.20019], [4.0049, 1.2429, 0.20019], [1.5191, 4.2811, -0.20019], [4.2811, 4.0049, 0.20019], [0.276209, 0.0, 2.001971], [2.485791, 2.762, 2.001971], [1.2429, 1.5191, 4.204132], [4.0049, 1.2429, 3.803751], [1.5191, 4.2811, 4.204132], [4.2811, 4.0049, 3.803751], [-0.276209, 0.0, 6.005912], [3.038209, 2.762, 6.005912], [0.0, 0.0, 0.0], [2.762, 2.762, 0.0], [0.0, 0.0, 4.003941], [2.762, 2.762, 4.003941], [2.762, 0.0, 2.001971], [0.0, 2.762, 2.001971], [2.762, 0.0, 6.005912], [0.0, 2.762, 6.005912]]}, "structure_after_relaxing_A": {"symbols": ["O", "O", "O", "O", "O", "O", "O", "O", "O", "O", "O", "O", "Ga", "Ga", "Ga", "Lu", "La", "La", "La", "La"], "cell": [[5.524, 0.0, 0.0], [0.0, 5.524, 0.0], [-0.051441, 0.006127, 8.093857]], "positions": [[1.18089, 1.533195, 7.760485], [3.998416, 1.229255, 0.329631], [1.474143, 4.300872, 7.764226], [4.291669, 3.996932, 0.333372], [0.437588, 0.092783, 1.965711], [2.345487, 2.828743, 1.912635], [0.98419, 1.603651, 4.390782], [3.923273, 1.035493, 3.677514], [1.549286, 4.494635, 4.416343], [4.488369, 3.926476, 3.703075], [5.034971, -0.086656, 6.128147], [3.127072, 2.701384, 6.181222], [0.0, 0.0, 0.0], [2.762, 2.762, 0.0], [-0.02572, 0.003064, 4.046929], [2.73628, 2.765064, 4.046929], [2.80202, -0.145322, 1.939195], [-0.049218, 2.581156, 1.961579], [2.670539, 0.15145, 6.154663], [-0.002223, 2.948972, 6.132278]]}}, {"material": "SrZr₀.₅Ti₀.₅O₃", "is_an_ordered_model_of_an_alloy": true, "strains_along_the_cell_vectors_in_the_plane_percent": [-2.54, -2.54], "principal_strains_in_the_plane_percent": [-2.54, -2.54], "strain_along_the_growth_percent": 2.55, "mean_bonds_A": {"Zr–O": 2.073, "Ti–O": 1.955}, "mean_B_O_B_angles_degrees": {"in the plane": 156.8, "across the plane": 180.0}, "electronic_permittivity_r2scan": 4.85, "share_of_exact_exchange": 0.206, "orbitals_of_the_edges_r2scan": {"valence": {"O 2p": 0.992}, "conduction": {"O 2p": 0.04, "Zr 4d": 0.283, "Ti 3d": 0.676}}, "gap_eV": {"r²SCAN": 3.274, "HSE06": 4.379, "dielectric-dependent hybrid": 4.718, "that hybrid with spin–orbit coupling": 4.705}, "structure_before_relaxing_A": {"symbols": ["O", "O", "O", "O", "O", "O", "O", "O", "O", "O", "O", "O", "Zr", "Ti", "Ti", "Zr", "Sr", "Sr", "Sr", "Sr"], "cell": [[5.524, 0.0, 0.0], [0.0, 5.524, 0.0], [0.0, 0.0, 8.140731]], "positions": [[1.2429, 1.5191, -0.203512], [4.0049, 1.2429, 0.203512], [1.5191, 4.2811, -0.203512], [4.2811, 4.0049, 0.203512], [0.276208, 0.0, 2.035183], [2.485792, 2.762, 2.035183], [1.5191, 1.2429, 4.273878], [4.2811, 1.5191, 3.866853], [1.2429, 4.0049, 4.273878], [4.0049, 4.2811, 3.866853], [-0.276208, 0.0, 6.105548], [3.038208, 2.762, 6.105548], [0.0, 0.0, 0.0], [2.762, 2.762, 0.0], [0.0, 0.0, 4.070366], [2.762, 2.762, 4.070366], [2.762, 0.0, 2.035183], [0.0, 2.762, 2.035183], [2.762, 0.0, 6.105548], [0.0, 2.762, 6.105548]]}, "structure_after_relaxing_A": {"symbols": ["O", "O", "O", "O", "O", "O", "O", "O", "O", "O", "O", "O", "Zr", "Ti", "Ti", "Zr", "Sr", "Sr", "Sr", "Sr"], "cell": [[5.524, 0.0, 0.0], [0.0, 5.524, 0.0], [0.000232, 1.6e-05, 8.220568]], "positions": [[1.14331, 1.709975, 8.220032], [3.814035, 1.143083, 0.000176], [1.710197, 4.380932, 8.220392], [4.380922, 3.81404, 0.000537], [0.000591, 0.000251, 2.106343], [2.761525, 2.761757, 2.003941], [1.619038, 1.052048, 4.110821], [4.472081, 1.618925, 4.110108], [1.052151, 3.905091, 4.11046], [3.905194, 4.471968, 4.109747], [5.523641, -0.000235, 6.114226], [2.762707, 2.762258, 6.216627], [-0.0, 0.0, -0.0], [2.762, 2.762, -0.0], [0.000116, 8e-06, 4.110284], [2.762116, 2.762008, 4.110284], [2.761956, 2.9e-05, 2.055144], [0.00016, 2.761979, 2.05514], [2.762276, -1.3e-05, 6.165424], [7.1e-05, 2.762036, 6.165428]]}}], "superlattice": {"thicknesses_A": {"LaGa₀.₇₅Lu₀.₂₅O₃": 22.3, "SrZr₀.₅Ti₀.₅O₃": 26.7}, "atoms_held": [1, 3, 6, 8, 11, 14, 17, 20, 23, 26, 29, 31, 34, 36, 39, 42, 45, 48, 51, 53, 56, 59, 63, 66, 70, 73, 76, 79, 82, 85, 89, 92, 95, 98, 102, 105, 108, 111, 115, 118], "structure_before_relaxing_A": {"symbols": ["O", "O", "O", "O", "O", "O", "O", "O", "O", "O", "O", "O", "O", "O", "O", "O", "O", "O", "O", "O", "O", "O", "O", "O", "O", "O", "O", "O", "O", "O", "O", "O", "O", "Ga", "Ga", "Ga", "Ga", "Ga", "Ga", "Ga", "Ga", "Lu", "Lu", "Lu", "La", "La", "La", "La", "La", "La", "La", "La", "La", "La", "La", "O", "O", "O", "O", "O", "O", "O", "O", "O", "O", "O", "O", "O", "O", "O", "O", "O", "O", "O", "O", "O", "O", "O", "O", "O", "O", "O", "O", "O", "O", "O", "O", "O", "O", "O", "O", "O", "O", "O", "Zr", "Zr", "Zr", "Ti", "Ti", "Ti", "Ti", "Ti", "Ti", "Ti", "Zr", "Zr", "Zr", "Sr", "Sr", "Sr", "Sr", "Sr", "Sr", "Sr", "Sr", "Sr", "Sr", "Sr", "Sr", "Sr"], "cell": [[5.524, 0.0, 0.0], [0.0, 5.524, 0.0], [-0.140709, 0.016901, 48.974953]], "positions": [[1.091622, 1.543969, 48.641581], [1.18089, 1.533195, 7.760485], [1.129449, 1.539322, 15.854342], [3.946975, 1.235382, 8.423488], [3.895534, 1.241509, 16.517345], [1.384875, 4.311646, 48.645322], [1.474143, 4.300872, 7.764226], [1.422702, 4.306999, 15.858083], [4.240228, 4.003059, 8.427229], [4.188787, 4.009186, 16.521086], [0.437588, 0.092783, 1.965711], [0.386147, 0.09891, 10.059568], [0.334706, 0.105037, 18.153425], [2.345487, 2.828743, 1.912635], [2.294046, 2.83487, 10.006492], [2.242605, 2.840997, 18.100349], [0.98419, 1.603651, 4.390782], [0.932749, 1.609778, 12.484639], [0.881308, 1.615905, 20.578496], [3.923273, 1.035493, 3.677514], [3.871832, 1.04162, 11.771371], [3.820391, 1.047747, 19.865228], [1.549286, 4.494635, 4.416343], [1.497845, 4.500762, 12.5102], [1.446404, 4.506889, 20.604057], [4.488369, 3.926476, 3.703075], [4.436928, 3.932603, 11.796932], [4.385487, 3.93873, 19.890789], [5.034971, 5.437344, 6.128147], [4.98353, 5.443471, 14.222004], [3.127072, 2.701384, 6.181222], [3.075631, 2.707511, 14.275079], [3.02419, 2.713638, 22.368936], [-0.0, -0.0, -0.0], [5.472559, 0.006127, 8.093857], [5.421118, 0.012254, 16.187714], [2.710559, 2.768127, 8.093857], [2.659118, 2.774254, 16.187714], [5.49828, 0.003064, 4.046929], [5.446839, 0.009191, 12.140786], [5.395398, 0.015318, 20.234643], [2.73628, 2.765064, 4.046929], [2.684839, 2.771191, 12.140786], [2.633398, 2.777318, 20.234643], [2.80202, 5.378678, 1.939195], [2.750579, 5.384805, 10.033052], [2.699138, 5.390932, 18.126909], [5.474782, 2.581156, 1.961579], [5.423341, 2.587283, 10.055436], [5.3719, 2.59341, 18.149293], [2.670539, 0.15145, 6.154663], [2.619098, 0.157577, 14.24852], [-0.002223, 2.948972, 6.132278], [5.470336, 2.955099, 14.226135], [5.418895, 2.961226, 22.319992], [1.001673, 1.726812, 24.312713], [1.001905, 1.726828, 32.533281], [1.002137, 1.726844, 40.753849], [3.67263, 1.159936, 24.313425], [3.672862, 1.159952, 32.533993], [3.673094, 1.159968, 40.754561], [3.814035, 1.143083, 0.000176], [1.56856, 4.397769, 24.313073], [1.568792, 4.397785, 32.533641], [1.569024, 4.397801, 40.754209], [4.239517, 3.830893, 24.313786], [4.239749, 3.830909, 32.534354], [4.239981, 3.830925, 40.754922], [4.380922, 3.81404, 0.000537], [5.383186, 0.017104, 26.419592], [5.383418, 0.01712, 34.64016], [5.38365, 0.017136, 42.860728], [2.62012, 2.77861, 26.31719], [2.620352, 2.778626, 34.537758], [2.620584, 2.778642, 42.758326], [1.477633, 1.068901, 28.42407], [1.477865, 1.068917, 36.644638], [1.478097, 1.068933, 44.865206], [4.330676, 1.635778, 28.423357], [4.330908, 1.635794, 36.643925], [4.33114, 1.63581, 44.864493], [0.910746, 3.921944, 28.423709], [0.910978, 3.92196, 36.644277], [0.91121, 3.921976, 44.864845], [3.763789, 4.488821, 28.422996], [3.764021, 4.488837, 36.643564], [3.764253, 4.488853, 44.864132], [5.382004, 0.016602, 22.206907], [5.382236, 0.016618, 30.427475], [5.382468, 0.016634, 38.648043], [5.3827, 0.01665, 46.868611], [2.621302, 2.779111, 30.529876], [2.621534, 2.779127, 38.750444], [2.621766, 2.779143, 46.971012], [5.382595, 0.016853, 24.313249], [5.382827, 0.016869, 32.533817], [5.383059, 0.016885, 40.754385], [2.620595, 2.778853, 24.313249], [2.620827, 2.778869, 32.533817], [2.621059, 2.778885, 40.754385], [2.762, 2.762, -0.0], [5.382711, 0.016861, 28.423533], [5.382943, 0.016877, 36.644101], [5.383175, 0.016893, 44.864669], [2.620711, 2.778861, 28.423533], [2.620943, 2.778877, 36.644101], [2.621175, 2.778893, 44.864669], [2.620551, 0.016882, 26.368393], [2.620783, 0.016898, 34.588961], [2.621015, 0.016914, 42.809529], [5.382755, 2.778832, 26.368389], [5.382987, 2.778848, 34.588957], [5.383219, 2.778864, 42.809525], [2.620639, 0.016824, 22.258105], [2.620871, 0.01684, 30.478673], [2.621103, 0.016856, 38.699241], [2.621335, 0.016872, 46.919809], [5.382666, 2.778889, 30.478677], [5.382898, 2.778905, 38.699245], [5.38313, 2.778921, 46.919813]]}, "structure_after_relaxing_A": {"symbols": ["O", "O", "O", "O", "O", "O", "O", "O", "O", "O", "O", "O", "O", "O", "O", "O", "O", "O", "O", "O", "O", "O", "O", "O", "O", "O", "O", "O", "O", "O", "O", "O", "O", "Ga", "Ga", "Ga", "Ga", "Ga", "Ga", "Ga", "Ga", "Lu", "Lu", "Lu", "La", "La", "La", "La", "La", "La", "La", "La", "La", "La", "La", "O", "O", "O", "O", "O", "O", "O", "O", "O", "O", "O", "O", "O", "O", "O", "O", "O", "O", "O", "O", "O", "O", "O", "O", "O", "O", "O", "O", "O", "O", "O", "O", "O", "O", "O", "O", "O", "O", "O", "Zr", "Zr", "Zr", "Ti", "Ti", "Ti", "Ti", "Ti", "Ti", "Ti", "Zr", "Zr", "Zr", "Sr", "Sr", "Sr", "Sr", "Sr", "Sr", "Sr", "Sr", "Sr", "Sr", "Sr", "Sr", "Sr"], "cell": [[5.524, 0.0, 0.0], [0.0, 5.524, 0.0], [-0.140709, 0.016901, 48.974953]], "positions": [[1.20631, 1.438226, 48.771717], [1.18089, 1.533195, 7.760485], [1.128097, 1.540025, 15.844643], [3.946975, 1.235382, 8.423488], [3.894231, 1.241776, 16.504685], [1.326126, 4.191257, 48.765738], [1.474143, 4.300872, 7.764226], [1.419985, 4.30614, 15.854645], [4.240228, 4.003059, 8.427229], [4.18547, 4.012507, 16.511782], [0.398434, 0.068094, 1.947699], [0.386147, 0.09891, 10.059568], [0.322882, 0.107502, 18.12945], [2.399616, 2.796891, 1.89226], [2.294046, 2.83487, 10.006492], [2.252457, 2.829725, 18.085427], [0.964784, 1.61955, 4.345934], [0.932749, 1.609778, 12.484639], [0.858243, 1.639461, 20.517242], [3.898798, 1.015126, 3.647479], [3.871832, 1.04162, 11.771371], [3.830177, 1.054206, 19.847454], [1.558158, 4.506598, 4.386224], [1.497845, 4.500762, 12.5102], [1.414674, 4.472235, 20.497216], [4.504324, 3.90541, 3.679341], [4.436928, 3.932603, 11.796932], [4.370911, 3.939682, 19.894243], [5.035807, 5.43531, 6.115288], [4.98353, 5.443471, 14.222004], [3.124628, 2.699125, 6.170972], [3.075631, 2.707511, 14.275079], [2.979184, 2.767336, 22.39092], [0.01504, -0.045312, -0.062356], [5.472559, 0.006127, 8.093857], [5.415847, 0.016095, 16.177269], [2.710559, 2.768127, 8.093857], [2.66113, 2.772486, 16.18217], [5.493156, 0.003341, 4.008253], [5.446839, 0.009191, 12.140786], [5.409783, 0.019935, 20.170254], [2.741734, 2.768617, 4.036472], [2.684839, 2.771191, 12.140786], [2.629669, 2.772809, 20.217409], [2.781523, 5.416181, 1.877147], [2.750579, 5.384805, 10.033052], [2.692734, 5.388706, 18.123302], [5.486531, 2.607073, 1.920527], [5.423341, 2.587283, 10.055436], [5.376496, 2.604301, 18.136836], [2.67074, 0.149442, 6.145993], [2.619098, 0.157577, 14.24852], [0.001508, 2.95044, 6.121598], [5.470336, 2.955099, 14.226135], [5.428141, 2.999635, 22.193019], [0.994061, 1.754727, 24.087031], [1.001905, 1.726828, 32.533281], [0.996031, 1.73495, 40.7429], [3.649685, 1.182281, 24.514876], [3.672862, 1.159952, 32.533993], [3.672048, 1.16448, 40.780256], [4.077221, 1.293609, 0.222842], [1.512425, 4.379793, 24.158549], [1.568792, 4.397785, 32.533641], [1.575316, 4.402283, 40.742492], [4.234024, 3.860153, 24.506679], [4.239749, 3.830909, 32.534354], [4.234021, 3.832068, 40.781354], [4.217297, 4.034832, 0.233075], [5.524975, 0.053444, 26.436867], [5.383418, 0.01712, 34.64016], [5.454029, 0.000711, 42.879637], [2.456191, 2.808901, 26.332305], [2.620352, 2.778626, 34.537758], [2.558536, 2.769092, 42.776065], [1.485103, 1.067524, 28.496649], [1.477865, 1.068917, 36.644638], [1.464814, 1.084531, 44.990858], [4.316386, 1.623181, 28.383981], [4.330908, 1.635794, 36.643925], [4.338328, 1.638048, 44.82067], [0.911856, 3.924839, 28.487971], [0.910978, 3.92196, 36.644277], [0.933395, 3.93313, 44.992313], [3.786947, 4.469371, 28.372826], [3.764021, 4.488837, 36.643564], [3.759743, 4.487231, 44.813509], [5.065393, -0.067079, 22.288898], [5.342879, 0.028301, 30.43128], [5.382468, 0.016634, 38.648043], [5.199291, 0.007388, 46.919066], [2.649867, 2.790876, 30.534318], [2.621534, 2.779127, 38.750444], [2.832104, 2.765545, 46.982521], [5.355323, 0.082841, 24.327002], [5.382827, 0.016869, 32.533817], [5.384235, 0.018698, 40.786088], [2.667591, 2.824598, 24.328875], [2.620827, 2.778869, 32.533817], [2.612172, 2.781444, 40.747209], [2.704091, 2.727696, -0.098446], [5.399472, 0.018959, 28.434525], [5.382943, 0.016877, 36.644101], [5.358111, 0.009908, 44.967246], [2.615151, 2.776811, 28.434793], [2.620943, 2.778877, 36.644101], [2.629323, 2.769197, 44.852278], [2.603367, -0.002379, 26.409786], [2.620783, 0.016898, 34.588961], [2.60473, 0.027168, 42.827361], [5.401685, 2.787944, 26.406147], [5.382987, 2.778848, 34.588957], [5.39096, 2.795123, 42.829812], [2.578758, 0.176422, 22.246811], [2.635073, 0.002003, 30.490387], [2.621103, 0.016856, 38.699241], [2.61387, -0.013627, 46.958817], [5.375061, 2.766693, 30.489388], [5.382898, 2.778905, 38.699245], [5.381562, 2.7471, 46.970926]]}}, "run_times": ["r²SCAN relaxation of a strained layer in the DFT code, 4 runs (20 atoms): 32 to 92 s each on 16 vCPUs (AMD EPYC, Intel Xeon).", "r²SCAN bands and permittivity of a strained layer in the DFT code, 2 runs (20 atoms): 80 to 206 s each on 16 vCPUs (AMD EPYC, Intel Xeon).", "r²SCAN, HSE06, dielectric-dependent hybrid and spin–orbit levels of a strained layer in the DFT code, 2 runs (20 atoms): 118 to 322 s each on 16 vCPUs (AMD EPYC, Intel Xeon).", "r²SCAN relaxation of the superlattice (120 atoms): 229 s on 16 vCPUs (Intel Xeon)."]}